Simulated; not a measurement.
{"formula": "Mg2Au4GaSn", "space_group": "R-3m", "property": "orbital make-up of the electronic states", "method": {"name": "r²SCAN, with Löwdin's projections of the states", "program": "our DFT code", "known_error": "In our tests on 61 crystals, our DFT code and VASP agreed within 0.05 eV on a centre and 1 point on a share nine times in ten, but another choice of orbitals often changes a share by 10 to 60% of itself, and typically moves a centre by 0.1 eV, or by 0.3 for an early metal's d and 0.7 for a metal's p."}, "notes": ["Our DFT code projects the states on free atoms' orbitals, made orthogonal by Löwdin's method, and our own script averages over energy, so counts and shares are approximate.", "A shell's centre is the mean energy of the middle 80% of its filled states, over all its element's atoms, and its marks are the means around their 10% and 90% points. Its count includes its share of the bonds, so a formally empty shell has one too.", "Energies are from the Fermi level, and states are counted down to −12 eV, or −17 for Ga 4s, Ga 4p, Sn 5s and Sn 5p. A shell may have gaps between its marks, so its centre is a mean and needn't be a level. Weight in a distant band can pull a mark far out, and the centre too.", "Densities of states are of both spins, and are converged to about 5%, except beside narrow peaks and in dips. Those at the Fermi level are averaged over about 0.1 eV, so beside a steep edge they take in its tail.", "These states are calculated without spin–orbit coupling, which would split Au 5d and Sn 5p."], "caution": "Some of these results are doubtful; see the notes after them.", "structure": {"cell": {"a": 4.651, "c": 23.408}, "sites": [["Mg", "6c", 0, 0, 0.2501], ["Au", "6c", 0, 0, 0.1167], ["Au", "6c", 0, 0, 0.3684], ["Ga", "3a", 0, 0, 0], ["Sn", "3b", 0, 0, 0.5]], "relaxed_in": "r²SCAN", "starting_structure": "a calculated one from the Alexandria database"}, "values": {"filled_shells": {"Au 5d": {"electrons_per_atom": 9.7, "centre_eV": -5.2, "lower_mark_eV": -6.4, "upper_mark_eV": -3.8}, "Ga 4s": {"electrons_per_atom": 1.5, "centre_eV": -6.65, "lower_mark_eV": -9.5, "upper_mark_eV": -1.0}, "Ga 4p": {"electrons_per_atom": 2.8, "centre_eV": -4.18, "lower_mark_eV": -7.3, "upper_mark_eV": -0.8}, "Sn 5s": {"electrons_per_atom": 1.8, "centre_eV": -7.48, "lower_mark_eV": -10.2, "upper_mark_eV": -1.6}, "Sn 5p": {"electrons_per_atom": 3.3, "centre_eV": -3.91, "lower_mark_eV": -7.1, "upper_mark_eV": -0.8}}, "states_at_the_fermi_level_per_eV_per_atom": 0.26, "mean_states_per_eV_per_atom_in_ranges_from_the_fermi_level": {"−1.5 to 0 eV": 0.28, "−0.3 to 0 eV": 0.25, "0 to 0.3 eV": 0.26, "0 to 1.5 eV": 0.3}, "shares_at_the_fermi_level_percent": {"Sn 5p": 19, "Ga 4p": 15, "Au 5d": 11, "Ga 4s": 8, "Sn 5s": 3, "the rest": 44}, "states_at_the_fermi_level_per_eV_per_atom_of_its_element": {"Au 5d": 0.06, "Ga 4s": 0.17, "Ga 4p": 0.32, "Sn 5s": 0.069, "Sn 5p": 0.39}}, "ground_state": {"method": "r²SCAN", "program": "our DFT code", "energy_above_hull_meV_per_atom": 95, "magnetic_order": "none"}, "notes_on_the_results": {"notes": ["Within 1.5 eV of the Fermi level the density of states, per eV and atom and averaged over about 0.1 eV, is highest (0.37) at +1.15 eV. Within 1.5 eV of the Fermi level it is lowest (0.24) at −0.15 eV.", "The rest of the states lies in shells that aren't named, such as most elements' outer s, or in no orbital, as between the atoms. At the Fermi level it is so large that the named shells are a poor description. Most metals' empty p shells aren't projected on, so their neighbours' counts and shares take in part of that weight."]}, "run_times": {"this_property": ["Our DFT code, r²SCAN single point with density of states (8 atoms, 9×9×9 k-mesh, 17×17×17 k-mesh for the density of states): 27 s on 16 vCPUs (AMD EPYC)."]}}